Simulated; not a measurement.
{"formula": "Sc4Pt3Ge", "space_group": "R-3m", "property": "Bader charges", "method": {"name": "r²SCAN, with Bader's analysis of the density", "program": "our DFT code", "known_error": "In our tests on over 100 crystals, our DFT code's and VASP's mean charges of an element differed by 0.01 e in the median, and by about 0.3 e at most, in perchlorates, where our DFT code's match a calculation with all the electrons."}, "notes": ["A Bader charge is not an oxidation state: in a salt it's usually smaller, and in an alloy it also counts how the atoms share the space.", "Our own script averages the atoms' charges, and gives any maximum of the density on a bond between two like atoms of a non-metal or metalloid to those atoms.", "Electrons between the atoms, as in an electride, count as an atom's unless the density has a maximum there.", "The values leave out spin–orbit coupling."], "structure": {"cell": {"a": 4.669, "c": 22.881}, "sites": [["Sc", "6c", 0, 0, 0.1224], ["Sc", "6c", 0, 0, 0.3731], ["Pt", "3a", 0, 0, 0], ["Pt", "6c", 0, 0, 0.2456], ["Ge", "3b", 0, 0, 0.5]], "relaxed_in": "r²SCAN", "starting_structure": "a calculated one from the Alexandria database"}, "values": {"mean_charges_e": {"Sc": 1.64, "Pt": -1.81, "Ge": -1.11}, "mean_basin_volumes_Å3": {"Sc": 10.4, "Pt": 26.5, "Ge": 22.9}}, "ground_state": {"method": "r²SCAN", "program": "our DFT code", "energy_above_hull_meV_per_atom": 83, "magnetic_order": "none"}, "run_times": {"this_property": ["Our DFT code, r²SCAN single point with Bader charges (8 atoms, 784 k-points): 23 s on 4 vCPUs (AMD EPYC)."]}}